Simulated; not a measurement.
{"formula": "CaZrO3", "space_group": "Pm-3m", "property": "relaxed structure and ground state", "method": {"name": "BEEF-vdW", "program": "VASP 6.6.1", "in_general": "The crystal is relaxed with density functional theory in VASP, a plane-wave PAW code, using BEEF-vdW, a nonlocal van der Waals functional that was trained on molecules, solids and surfaces, with spin. DFT starts from a learned potential's guess (PET-MAD or PET-OMat) where that lies near the starting structure, and from the starting structure too where the guess goes far. A few collinear magnetic orders are tried wherever a moment survives, and the relaxation keeps the starting symmetry unless such an order lowers it. All this is at 0 K, for perfectly ordered crystals, without zero-point energy, spin–orbit coupling or a Hubbard U. VASP gives the energies, forces and stresses, and our own optimiser moves the atoms and the cell, with the stress corrected for the finite cutoff."}, "structure": {"cell": {"a": 4.147}, "sites": [["Ca", "1a", 0, 0, 0], ["Zr", "1b", 0.5, 0.5, 0.5], ["O", "3c", 0, 0.5, 0.5]], "relaxed_in": "BEEF-vdW", "starting_structure": "a calculated one from the Materials Project", "before_relaxation": {"space_group": "Pm-3m", "cell": {"a": 4.137}, "sites": [["Ca", "1a", 0, 0, 0], ["Zr", "1b", 0.5, 0.5, 0.5], ["O", "3c", 0, 0.5, 0.5]]}}, "values": {"volume_Å3_per_atom": 14.27, "density_g_per_cm3": 4.17, "formation_energy_eV_per_atom": -3.175, "band_gap_eV": 3.39, "least_direct_gap_eV": 3.75, "magnetic_order": "none"}, "notes_on_the_results": {"notes": ["Relaxed CaZrO₃: space group Pm-3m, 5 atoms in the primitive cell, 14.27 Å³ per atom, 4.17 g/cm³", "Neighbours: Ca has 12 O at 2.93 Å [CaO₁₂ cuboctahedron]. Zr has 6 O at 2.07 Å [ZrO₆ octahedron]. O has 2 Zr at 2.07 Å (180° apart) and 4 Ca at 2.93 Å. The shortest Ca–Zr distance is 3.59 Å.", "Formation energy: −3.175 eV per atom, from fcc Ca (space group Fm-3m), hcp Zr (space group P6_3/mmc) and O₂ molecules.", "Magnetism: no moments survive from a start with parallel spins.", "Band gap (BEEF-vdW): 3.39 eV, indirect, from R to Γ. The least direct gap is 3.75 eV, at Γ."], "on_the_method": {"caveats": ["At room temperature the crystal is orthorhombic, so a measurement may be of that form and not of this one."]}}, "run_times": {"this_calculation": ["The learned potential PET-MAD, first guess at the structure, which DFT may not use (5 atoms): 21 s on 4 vCPUs (AMD EPYC).", "VASP, BEEF-vdW single point, 2 runs (5 atoms): 19 s (7×7×7 k-mesh) and 26 s (54 k-points, spin-polarised, light settings) on 16 vCPUs (AMD EPYC).", "The learned potential PET-OMat, finite-difference Hessian to precondition DFT's relaxation (5 atoms): 8 s on 4 vCPUs (Intel Xeon).", "VASP, BEEF-vdW relaxation (5 atoms, 54 k-points, 3 steps): 27 s on 16 vCPUs (Intel Xeon).", "VASP, BEEF-vdW single point with band energies (5 atoms, 128 k-points, bands at 53 k-points): 40 s on 16 vCPUs (AMD EPYC).", "Together these used 32 vCPU-minutes."]}}